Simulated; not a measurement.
{"formula": "TiVWIr", "space_group": "F-43m", "property": "Mössbauer parameters", "of": {"nucleus": "193Ir"}, "method": {"name": "r²SCAN", "program": "dft", "known_error": "In our tests its isomer shifts missed 7 measured ones by 0.12 mm/s on average, of a range of 2.5, but none was in an alloy."}, "notes": ["The parameters are for atoms at rest. They are calculated with harder PAW data than usual. Velocities are for the γ ray of 73 keV.", "The isomer shift is against Ir metal, from the density at the nucleus by a straight line that is fitted to the measured shifts of 7 sites. So few sites make the known error itself unsure, and five of them are complex ions, which we calculated in salts of our own choice.", "The values leave out spin–orbit coupling."], "structure": {"cell": {"a": 6.145}, "sites": [["Ti", "4a", 0, 0, 0], ["V", "4b", 0.5, 0.5, 0.5], ["W", "4c", 0.25, 0.25, 0.25], ["Ir", "4d", 0.75, 0.75, 0.75]], "relaxed_in": "r²SCAN", "starting_structure": "a calculated one from the Alexandria database"}, "values": {"sites": {"Ir": {"isomer_shift_mm_per_s": 1.53, "quadrupole_splitting_mm_per_s": 0}}}, "ground_state": {"method": "r²SCAN", "program": "dft", "energy_above_hull_meV_per_atom": 86, "magnetic_order": "none"}, "notes_on_the_results": {"notes": ["By Löwdin's projections, Ir's d orbitals hold 7.86 electrons. These counts move charge from anions to cations, so they compare only between sites with like neighbours, and to about 0.03 electron.", "The remaining notes are on the crystal's structure and ground state.", "Spin–orbit coupling takes the ground state's density of states at the Fermi level from 0.21 to 0.10 per eV per atom."]}, "run_times": {"this_property": ["r²SCAN single point with electric field gradients, 2 runs (4 atoms, 800 eV cutoff): 85 s (19×19×19 k-mesh) and 2.0 min (26×26×26 k-mesh) on 4 vCPUs.", "r²SCAN single point (4 atoms, 15×15×15 k-mesh): 17 s on 4 vCPUs (AMD EPYC).", "Together these used 15 vCPU-minutes."]}}